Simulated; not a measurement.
{"step": "EtCpH* → (EtCp)* + H*", "abbreviations": {"EtCpH": "1-ethylcyclopentadiene, C7H10", "EtCp": "ethylcyclopentadienyl, C7H9"}, "face": "NiSi(010)", "about": "Part of a network of reactions for the thermal atomic layer deposition of NiSi on itself. The slab was cut from the crystal at rev-vdW-DF2's lattice (a = 5.156, b = 3.364, c = 5.600 Å), and is 6.7 Å thick, with its lowest 40% of atoms held and Ni and Si outermost. In rev-vdW-DF2 its surface energy is 16% above that of the lowest face that was tried, (111), at chemical potentials midway between those of the film's equilibria with its two neighbouring solids. In rev-vdW-DF2's tests of this slab with Cl, CO and an adatom, a finer k-mesh than the energies' moved an energy of adsorption by up to 0.01 eV (0.9%), a wider cell (where the site was the same) by 0.05 eV (3.9%), and more held layers by 0.03 eV (2.3%), where the percentages are of those energies' mean size. Large adsorbates in the wide cell also shift the top atoms sideways, by up to 0.5 Å, which those tests don't cover. ", "method": "Plane-wave PAW DFT in our DFT code. rev-vdW-DF2 made the structures and vibrations, from starts that learned potentials proposed, and r²SCAN+rVV10, optB88-vdW and RPBE are single points on those structures. optB88-vdW is close kin to rev-vdW-DF2, so their agreement shows little, and RPBE has no dispersion, so it binds large fragments too weakly. A star marks what is adsorbed. Each fragment is alone in its cell on a clean face, where a film that grows is crowded and rough. Energies are electronic, with no zero-point energy unless they say so. The slab is Ni40Si40, with its lowest 32 atoms held, in a cell of 1.16 nm² by 25 Å, with a dipole correction. Its k-mesh is 2×2 shifted for structures and 3×3 shifted for energies, which are extrapolated from a Gaussian smearing of 0.2 eV. Each energy had a search for lower electronic states. rev-vdW-DF2's also tested for a magnet, and the other methods have spin only where it found one. Wavenumbers are with the slab held still, so by the reduced mass the stretch of a bond to one of its atoms is too low, by up to about half where that atom is much the lighter. Reactants and products are each at their lowest found, and apart, from runs that aren't among those timed here. Free molecules and solids were relaxed in rev-vdW-DF2 too, in cells and meshes of their own, and each method has one cutoff for them and the slab. Atoms count as bonded within 1.22 times the sum of their covalent radii plus 0.1 Å, and hollows of different stacking aren't told apart.", "search": "The learned potential PET-MAD began 18 scans and 40 guesses with the bonds half made, and refined the lowest, which it also tried at 24 other places. Another learned potential climbed from 32 copies of the lowest tops. DFT tried 3 of the lowest paths, and a lower one may exist. Moves between sites and conformers are taken to be faster than the step. One calculator jumped between all these structures, which is the likely cause of any warning on its trajectory's energy.", "known_errors": ["Against 15 barriers of small molecules on Ru, Rh, Ir and NiAl, derived from measurements (three are those of functionals that match molecular beams, one of them RPBE), the mean absolute error was 0.41 eV (46% of the mean size) in rev-vdW-DF2, 0.50 (55%) in r²SCAN+rVV10, 0.35 (39%) in optB88-vdW and 0.16 (18%) in RPBE. On average rev-vdW-DF2 put the 7 from the gas 0.56 eV (77%) too low, the 5 splittings on the surface 0.29 eV (31%) too low and the 3 recombinations 0.28 eV (22%) too high. In rev-vdW-DF2, 29 differences between them of over 0.2 eV (0.87 on average) were 58% off, and 86% had the right sign. So rev-vdW-DF2 missed our pass mark (0.2 eV and 25%, with differences under 50% off and 85% right in sign). RPBE met it. Trends between faces are barely tested. No measured case had a halogen, a precursor or a large ligand, or was on Mo or a silicide.", "A random 162 steps were searched again on PET-MAD alone, about three times as hard and from another seed. In rev-vdW-DF2 its top was over 0.1 eV lower (about 14% of a typical barrier) in 24, and that much higher in 11. Only 10 of the lower ones were converged saddles that lead to the products, and those were at most 0.5 eV lower.", "As a test of the program alone, VASP made r²SCAN+rVV10 single points on the same structures for 1099 steps of smaller fragments without spin. Its barriers differed from our DFT code's by a mean 0.004 eV (0.6% of their mean size), and by at most 0.03."], "outcome": "The top is a saddle that was converged on DFT's forces, with a negative curvature along its mode. DFT relaxations from its two sides gave the structures before and after it. Those could stop at 0.05 eV/Å, so either may be a shelf and no true minimum.", "top_above_the_reactants_eV": {"rev-vdW-DF2": 0.98, "r²SCAN+rVV10": 1.01, "optB88-vdW": 0.96, "RPBE": 0.93, "range": "0.08 eV, 8% of their mean size (0.05 eV without RPBE)"}, "top_above_the_free_molecule_eV": {"rev-vdW-DF2": -1.46, "r²SCAN+rVV10": -1.83, "optB88-vdW": -1.42, "RPBE": 0.05, "range": "1.88 eV, 158% of their mean size (0.41 eV without RPBE)", "signs": "differ, but only by RPBE's"}, "reaction_energy_eV": {"rev-vdW-DF2": 0.06, "r²SCAN+rVV10": -0.05, "optB88-vdW": 0.07, "RPBE": 0.09, "range": "0.14 eV, of values near zero (0.12 eV without RPBE)", "signs": "differ"}, "rates": {"about": "By transition-state theory, at kT/h over the highest in free energy of the top and the two sides, with no tunnelling, diffusion or count of equivalent paths. Where two fragments meet, a constant is per site, and is to be multiplied by both coverages. The adsorbate's atoms vibrate harmonically on a rigid slab, with imaginary modes and those under 50 cm⁻¹ raised to that, which understates the entropy of what is loosely bound.", "°C": [200, 300, 400], "forward": {"rev-vdW-DF2_zero_point_change_to_the_top_eV": -0.18, "rev-vdW-DF2_prefactor_over_the_top_at_300_°C_per_s": "1.6e+13", "log10_rate_constant_per_s": {"rev-vdW-DF2": [4.6, 6.2, 7.3], "r²SCAN+rVV10": [4.3, 5.9, 7.1], "optB88-vdW": [4.8, 6.4, 7.5], "RPBE": [5.2, 6.7, 7.7], "range": [0.9, 0.8, 0.6], "range_without_RPBE": [0.5, 0.5, 0.4]}}, "backward": {"rev-vdW-DF2_zero_point_change_to_the_top_eV": -0.06, "rev-vdW-DF2_prefactor_over_the_top_at_300_°C_per_s": "3.5e+13", "log10_rate_constant_per_s": {"rev-vdW-DF2": [4.3, 6.0, 7.1], "r²SCAN+rVV10": [2.8, 4.8, 6.1], "optB88-vdW": [4.6, 6.2, 7.4], "RPBE": [5.2, 6.7, 7.7], "range": [2.4, 1.9, 1.6], "range_without_RPBE": [1.8, 1.4, 1.3]}}, "from_the_gas": {"about": "Of an ideal gas that is trapped at every collision, and then either leaves or takes this step, on 15 sites a nm².", "collisions_per_site_and_s_at_10_Pa": [8300.0, 7600.0, 7000.0], "log10_chance_per_collision": {"rev-vdW-DF2": [0.0, 0.0, 0.0], "r²SCAN+rVV10": [0.0, 0.0, 0.0], "optB88-vdW": [0.0, 0.0, 0.0], "RPBE": [-5.4, -5.5, -5.4], "range": [5.4, 5.5, 5.4], "range_without_RPBE": [0.0, 0.0, 0.0]}}}, "in_rev-vdW-DF2": {"apart": {"EtCpH*": "C to 1 Ni (×2); C to 1 Si (×2)", "(EtCp)*": "C to 1 Si (×3); C to 1 Ni (×2)", "H*": "H to 1 Si"}, "along_the_path": {"before": {"eV_against_the_top_on_the_structures_mesh": -0.71, "parting_C15–H16_Å": 1.11, "bonded": "C to 1 Ni (×2); C to 1 Si (×2)"}, "top": {"eV_against_the_top_on_the_structures_mesh": 0.0, "parting_C15–H16_Å": 1.67, "bonded": "C to 1 Ni; C to 1 Si (×2); H to 1 Si"}, "after": {"eV_against_the_top_on_the_structures_mesh": -0.28, "parting_C15–H16_Å": 2.62, "bonded": "C to 1 Ni; C to 1 Si (×2); H to 1 Si"}}, "at_the_top": {"bonds_to_the_slab_Å": {"C9–Ni(s)": [2.18], "C11–Si(s)": [1.93], "C13–Si(s)": [1.99], "H16–Si(s)": [1.6]}, "own_bonds_Å": {"C1–C5": 1.53, "C5–C8": 1.5, "C8–C9": 1.41, "C9–C11": 1.51, "C11–C13": 1.55, "C8–C15": 1.42, "C13–C15": 1.49}, "bader_charge_e": -1.49, "bader_charges_e": {"C1": 0.02, "C5": 0.06, "C8": -0.03, "C9": -0.13, "C11": -0.58, "C13": -0.52, "C15": -0.05}, "work_function_eV": {"clean": 5.01, "with_it": 4.08}, "d_band_centre_of_the_bonded_atoms_when_clean_eV": -1.77, "largest_move_of_a_slab_atom_Å": 0.31, "wavenumbers_cm-1": "729i 45 88 112 141 196 217 265 285 346 423 445 567 609 628 727 737 772 780 796 857 889 935 966 982 999 1023 1047 1048 1119 1166 1200 1230 1250 1301 1341 1363 1408 1432 1440 1446 1495 2897 2912 2932 2943 2955 2981 3010 3064 3068", "structure_Å": "C1 0.00 0.00 3.29; H2 -0.94 0.44 3.65; H3 0.81 0.38 3.93; H4 0.18 0.38 2.27; C5 -0.03 -1.53 3.31; H6 -0.12 -1.87 4.36; H7 0.93 -1.93 2.95; C8 -1.14 -2.18 2.54; C9 -1.10 -3.52 2.10; H10 -0.32 -4.21 2.42; C11 -2.49 -4.01 1.75; H12 -2.87 -4.79 2.44; C13 -3.35 -2.72 1.80; H14 -4.27 -2.87 2.39; C15 -2.47 -1.68 2.40; H16 -2.39 -0.38 1.36; H17 -2.87 -0.91 3.06; Ni(s) -0.37 -2.93 0.13; Si(s) -2.02 -4.63 -0.01; Si(s) -4.12 -2.18 0.05; Si(s) -1.94 0.37 0.02"}}, "notes": ["No barrier was sought between the gas and its adsorbed state."], "run_times": ["a search for a fragment's poses with the learned potential PET-MAD (97 atoms): 1,050 s on 16 vCPUs (Intel Xeon).", "a search for a step's saddles with the learned potential PET-MAD (97 atoms): 1,732 s on 16 vCPUs (Intel Xeon).", "rev-vdW-DF2 search for a saddle and its ends in our DFT code, with the learned potential PET-MAD choosing the steps, 2 runs (97 atoms): 572 to 595 s each on 16 vCPUs (AMD EPYC).", "rev-vdW-DF2 relaxation of a slab in our DFT code (80 atoms): 40 s on 16 vCPUs (Intel Xeon).", "rev-vdW-DF2 single point on a slab in our DFT code, with a search for lower electronic states, 3 runs (80 to 97 atoms): 38 to 545 s each on 16 vCPUs (AMD EPYC, Intel Xeon).", "r²SCAN+rVV10 single point on a slab in our DFT code, with a search for lower electronic states, 2 runs (80 to 97 atoms): 300 to 477 s each on 16 vCPUs (Intel Xeon).", "optB88-vdW single point on a slab in our DFT code, with a search for lower electronic states, 2 runs (80 to 97 atoms): 35 to 54 s each on 16 vCPUs (AMD EPYC).", "RPBE single point on a slab in our DFT code, with a search for lower electronic states, 2 runs (80 to 97 atoms): 28 to 56 s each on 16 vCPUs (AMD EPYC, Intel Xeon).", "searches for saddles and their ends with a learned potential, and not DFT (97 atoms): 23 s on one shared H100.", "rev-vdW-DF2 force constants of an adsorbate by finite differences in our DFT code, 3 runs (97 atoms): 400 to 1,675 s each on 16 vCPUs (AMD EPYC, Intel Xeon)."]}